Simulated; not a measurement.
{"formula": "YbCdPb", "space_group": "P-62m", "property": "phonon-limited electrical resistivity", "method": {"name": "An attempt at harmonic phonons and their coupling to the electrons by linear response in PBEsol, with spin–orbit coupling, and then at the Boltzmann equation, whose result our own script scales to the converged plasma energy", "program": "dft", "known_error": "In our tests on 16 heavy metals it gave 0.6 to 1.3 times the measured resistivities, and typically 0.85 times, but no crystal in those tests has f electrons among its bands. Those runs had passed the checks that this one failed."}, "notes": ["The second relaxation has no spin–orbit coupling.", "It's in PBEsol since we don't run r²SCAN's linear response with spin–orbit coupling.", "The remaining notes are on the crystal's structure and ground state.", "r²SCAN binds trivalent Yb too weakly, by about 0.6 eV for each Yb atom beyond its usual error, and divalent YbCl₂ by 0.4, in our tests against measurement. It also puts Yb's filled 4f levels too high, which narrows the gap of a compound of divalent Yb or closes it."], "caution": "Some of these results are doubtful; see the notes after them.", "values": {"resistivity_300K_microohm_cm": null}, "structure": {"cell": {"a": 7.746, "c": 4.688}, "sites": [["Yb", "3f", 0.423, 0, 0], ["Cd", "3g", 0.7504, 0, 0.5], ["Pb", "1a", 0, 0, 0], ["Pb", "2d", "1/3", "2/3", 0.5]], "relaxed_in": "r²SCAN", "starting_structure": "a calculated one from the Materials Project"}, "ground_state": {"method": "r²SCAN", "program": "dft", "energy_above_hull_meV_per_atom": 0, "magnetic_order": "none"}, "notes_on_the_results": {"notes": ["No value is given. Its phonons are real at the calculated wavevectors but come out imaginary between them, as they do in a crystal that is nearly unstable, or on a mesh that is too coarse. No larger mesh was tried, by our limits on a calculation's memory and time.", "The run's numbers follow all the same. They may be far off.", "The DFT code relaxed the crystal again in PBEsol, where its volume is 3.2% smaller. Linear response gave its harmonic phonons and their coupling to the electrons, with spin–orbit coupling, on a mesh that stands for a supercell 14 Å wide. The electrons' smearing of 0.4 eV, with which the phonons were calculated, can hide a weak charge-density wave. For the sums over the Fermi surface, the phonons and their coupling were interpolated onto a much denser mesh.", "By the Boltzmann equation, phonons give a perfect crystal 83.6 μΩ cm at 300 K, as the inverse of its mean conductivity. It is 101 in the plane of a and b, and 62.6 along c.", "Carriers, in PBEsol: a plasma energy of 1.54 eV, 0.35 states per eV per atom at the Fermi level, and a root mean square speed of 0.26 × 10⁶ m/s. The plasma energy is a root mean square over directions. It is 1.39 in the plane of a and b, and 1.79 along c.", "Scattering: λ = 0.18, and λ_tr = 0.19 with each collision counted by how much it turns the current. Half of λ_tr comes from phonons under 5.1 meV. The lifetime, by Drude's formula, is 24.8 fs.", "In μΩ cm, the resistivity is 1207 λ_tr over the square of the plasma energy in eV, times 0.99 for how fully 300 K excites the phonons, and times 0.87 for the rest: the current favours the states that scatter least, and the bands change within kT of the Fermi level. With only the temperature and the phonons' excitation changed, as in Ziman's formula, it rises by 0.338% per K at 300 K, and falls to 19.4 μΩ cm at 77 K, where that formula errs high. Half of the resistivity at 77 K comes from phonons under 4.5 meV.", "The mean free path, weighted by the current, is 8.63 nm. A square wire 8 nm wide along c, the best of three directions at right angles, would have 110 μΩ cm, if its walls scatter every electron diffusely. Wires in other directions may differ: in our two tests on cubic metals, they gave up to 7% more in NiAl, and about twice as much in ReO₃.", "By Drude's formula, the resistivity is scaled from the plasma energy on the Fermi surface's mesh to the converged one. The mean free path isn't scaled, and its change with the mesh isn't given. With an eighth of the points on the mesh for the Fermi surface, the resistivity comes out 6% higher, and changes by up to 8% along single directions, and the wire's differs by 3%. That is usually mostly the coarser mesh's own error, and no error bar. The full mesh's density of states is within 3% of the converged one. The phonons' own mesh wasn't refined. At q = (0, 0, 0.5) and q = (0.5, 0, 0.5) in the reciprocal axes of the cell that is given, where a distortion would double the primitive cell, the phonons are merely interpolated, so an instability there could be missed. The usual correction of the interpolated phonons, from a finer mesh of k-points, couldn't be had, so they are interpolated plainly, which can put λ a fifth or more off.", "PBEsol treats the f electrons of Yb as ordinary band electrons, which is wrong where they are nearly localised. Their repulsion, which is left out, makes them heavier and scatters the carriers, so the real resistivity may be several times higher.", "The remaining notes are on the crystal's structure and ground state.", "Spin–orbit coupling takes the ground state's density of states at the Fermi level from 0.32 to 0.73 per eV per atom. So large a change may come from a sharp peak, and is then unreliable."]}, "run_times": {"this_property": ["PBEsol single point, 2 runs (9 atoms): 8 s (45 k-points) and 20 s (539 k-points) on 4 vCPUs (AMD EPYC).", "PBEsol relaxation (9 atoms, 200 k-points, 6 steps): 32 s on 4 vCPUs (AMD EPYC).", "PBEsol+SOC DFPT electron–phonon coupling with its ground state, Boltzmann resistivity and Eliashberg equations (9 atoms, 96 k-points, 12-point q-mesh, 2,592-point fine k- and q-mesh): 36 min on 60 vCPUs (Intel Xeon).", "Together these used 36 vCPU-hours."]}}